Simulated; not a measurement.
{"formula": "WOF3", "space_group": "P2_12_12_1", "property": "surface energy and band edges", "of": {"face": "(0 0 1)", "termination": "half a plane of F, with W at 1.26 Å beneath it as cut"}, "method": {"name": "r²SCAN+U (U = 3 eV on W) on a slab, with HSE06 for the band edges that are marked so", "program": "dft", "known_error": "Magnets with a gap are untested, and on ten faces of other crystals ionisation energies were on average 0.8 eV too low in r²SCAN and 0.4 eV off in HSE06, and up to 1.7 and 1.1 too low. No slab in those tests had a U."}, "notes": ["Those differ slightly, which adds to the error of any difference between the runs, and can by itself fail a check.", "The slab was started in the crystal's magnetic order, and no other was tried at the face.", "The band edges are the crystal's own, and leave out the face's states in the gap.", "The moments are sizes, for each element's outermost atoms, however deep those lie. Each is within a sphere whose radius is about 0.4 of its atom's shortest bond, so a change in that bond at the face changes the value by that alone.", "The cut leaves half of one plane on each side, and a face that ends in a whole plane can have very different values.", "The cut breaks 7.1 W–F (2.05 Å) bonds per nm², for the two new faces together.", "The slab is bare and stoichiometric. A learned potential (PET-OMat) chose its cut and starting positions, from which r²SCAN+U relaxed it, with its middle held. A reconstruction may have been missed.", "The values leave out spin–orbit coupling.", "The remaining notes are on the crystal's structure and ground state.", "The gap in r²SCAN+U may be too narrow, but a U on Mo or W can also open a gap in a crystal that is really a metal.", "The magnetic orders were compared without spin–orbit coupling, which is strong on W, and can change which is lowest.", "r²SCAN+U can choose the wrong magnetic order, or give one to a crystal that really has none.", "A U can give moments to a compound with one d electron that really has none, as it does the metal SrVO₃, and VO₂, whose ions really pair."], "caution": "Some of these results are doubtful; see the notes after them.", "structure": {"cell": {"a": 5.103, "b": 5.555, "c": 9.226}, "sites": [["W", "4a", 0.1521, 0.1272, 0.1424], ["O", "4a", 0.0152, 0.3785, 0.2418], ["F", "4a", 0.0286, 0.8982, 0.7407], ["F", "4a", 0.1712, 0.6448, 0.4978], ["F", "4a", 0.2394, 0.1052, 0.5097]], "relaxed_in": "r²SCAN+U (U = 3 eV on W)", "starting_structure": "a calculated one from the Materials Project", "slab": {"atoms": 60, "thickness_A": 27.7, "surface_cell": {"a": 5.1, "b": 5.56, "gamma": 90.0}}}, "values": {"surface_energy_J_per_m2": 0.34, "ionisation_energy_eV": 7.39, "electron_affinity_eV": 6.03, "ionisation_energy_hse06_eV": 7.38, "electron_affinity_hse06_eV": 6.21, "gap_at_face_eV": 1.02, "filled_surface_states_above_valence_top_eV": 0.33, "tensile_surface_stress_averaged_over_directions_N_per_m": -0.6, "outer_atoms_move_out_from_slab_middle_A": {"F": {"least": -0.07, "greatest": 0.24}}, "moment_within_spheres_of_topmost_atoms_μB": {"W": 0.05}, "their_moment_within_spheres_in_the_crystal_μB": {"W": 0.42}}, "ground_state": {"method": "r²SCAN+U", "program": "dft", "energy_above_hull_meV_per_atom": 0, "magnetic_order": "antiferromagnetic"}, "notes_on_the_results": {"notes": ["Relaxing moves F atoms by up to 1.7 Å, so the values are of a face that has rearranged, and may no longer end as it was cut.", "In HSE06 the crystal and the slab may have their open shells in different states, so its band edges are less sure.", "In the slab's middle, the orbitals that have a U started from the crystal's own filling. Near its faces they went on from a thinner slab's, which had started from that too. The free atoms were slightly shaken. Some or all of the outer W ions ended in another filling than the crystal's. The outer ions' other fillings weren't searched, and one may lie lower.", "Another cut of this face gives 0.42 J/m²."]}, "run_times": {"this_property": ["The learned potential PET-OMat, first guess at the structure, which DFT may not use (20 atoms): 8 s on 4 vCPUs (AMD EPYC).", "The learned potential PET-OMat, screening and relaxations of candidate slabs, 4 runs: from 1.9 min (at most 96 atoms, 1 face) to 9.3 min (at most 96 atoms, 11 faces) on 16 vCPUs, summing to 22 min.", "r²SCAN+U relaxation in a fixed cell, 15 runs (spin-polarised): from 18 s (20 atoms, 48 k-points, 7 steps) to 11 min (100 atoms, 12 k-points, cell with vacuum, 10 steps) on 16 vCPUs, summing to 41 min.", "r²SCAN+U single point, 2 runs (20 atoms, 48 k-points, spin-polarised): 73 to 76 s each on 4 vCPUs (Intel Xeon).", "r²SCAN+U single point, 17 runs (spin-polarised): from 14 s (20 atoms, 60 k-points) to 2.9 min (100 atoms, 18 k-points, cell with vacuum) on 16 vCPUs (AMD EPYC), summing to 15 min.", "r²SCAN+U single point with band energies, 4 runs (spin-polarised, cell with vacuum): from 94 s (60 atoms, 16 k-points, bands at 38 k-points) to 5.0 min (100 atoms, 18 k-points, bands at 22 k-points) on 16 vCPUs (AMD EPYC), summing to 13 min.", "r²SCAN+U single point with band energies (20 atoms, 32 k-points, bands at 1 k-point, spin-polarised): 53 s on 4 vCPUs (Intel Xeon).", "HSE06 single point (20 atoms, 32 k-points, spin-polarised): 66 s on 16 vCPUs (AMD EPYC).", "PBEsol+U single point, 2 runs (20 atoms, 12 k-points, spin-polarised): 13 s each on 4 vCPUs (AMD EPYC).", "PBEsol+U search for the lowest filling of the orbitals (20 atoms, 12 k-points, spin-polarised, light settings): 71 s on 4 vCPUs (AMD EPYC).", "HSE06 single point, 4 runs (spin-polarised): from 2.5 min (20 atoms, 32 k-points) to 31 min (40 atoms, 6 k-points, cell with vacuum) on 16 vCPUs (AMD EPYC), summing to 83 min.", "HSE06 single point, unfinished (60 atoms, 6 k-points, spin-polarised, cell with vacuum): 5.0 h on 16 vCPUs (AMD EPYC).", "Together these used 127 vCPU-hours.", "These runs were for 5 cuts of its faces together."]}}